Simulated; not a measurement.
{"formula": "BaSiF6", "space_group": "R-3m", "property": "point defect", "of": {"defect": "F vacancy"}, "method": {"name": "HSE06 supercell at one k-point, with the atoms held where r²SCAN left them after a search in PBEsol, and corrected for its size", "program": "VASP 6.6.1, with our DFT code for the band gap and the permittivities, and pydefect 0.10.1 for the correction", "known_error": "Seven anion vacancies' levels were 0.5 eV from measured ones on average."}, "notes": ["Charges from +1 to −1 were calculated, in a supercell of 64 atoms whose images lie 9.5 Å apart. There, at one mean-value k-point, away from Γ, VASP relaxed five defect structures with PBEsol, and then, with r²SCAN, the best at each charge that the defect held. A relaxation stops, often at its first step in the second functional, once it is predicted to gain under 4 meV more in the first or 8 meV in the second, and that gain is counted. One that runs out of steps may have up to 50 meV left. The size correction (after Kumagai and Oba) uses a static permittivity of 7.1 to 7.4 by axis.", "The remaining notes are on the crystal's structure and ground state.", "The gap of a halide in r²SCAN is typically 25 to 35% too narrow, by our tests."], "caution": "Some of these results are doubtful; see the notes after them.", "values": {"host_band_gap_eV": 10.16, "stable_charges": [1, 0, -1], "transition_levels": [{"charges": "+1/0", "above_valence_band_eV": 6.8, "below_conduction_band_eV": 3.36}, {"charges": "0/-1", "above_valence_band_eV": 7.46, "below_conduction_band_eV": 2.7}]}, "structure": {"cell": {"a": 7.199, "c": 6.981}, "sites": [["Ba", "3a", 0, 0, 0], ["Si", "3b", 0, 0, 0.5], ["F", "18h", 0.1099, 0.8901, 0.643]], "relaxed_in": "r²SCAN", "starting_structure": "a measured one from the Crystallography Open Database"}, "ground_state": {"method": "r²SCAN", "program": "our DFT code", "energy_above_hull_meV_per_atom": 0, "magnetic_order": "none"}, "notes_on_the_results": {"notes": ["VASP then ran HSE06 on three of the defect's structures and on the perfect cell, with the atoms held. Those are the states that were stable in r²SCAN or might become so, and the hybrid hasn't tested any other charge. The valence-band top is the perfect cell's highest level, moved by r²SCAN's step from its k-point to the true top, and the gap of 10.2 eV is HSE06's by our DFT code.", "As the Fermi level rises through the gap, the defect's charge goes from +1 to 0, then −1. (+1/0) lies 6.80 eV above the valence-band top and 3.36 eV below the conduction-band bottom. (0/−1) lies 7.46 eV above the valence-band top and 2.70 eV below the conduction-band bottom.", "Counting from the valence-band top, the study from r²SCAN's energies, in the same gap, has (+1/0) at 6.66 eV; (0/−1) at 7.47 eV.", "At a charge of +1, its nearest Si (at first 1.69 Å away) moves about 0.2 Å outwards. At a charge of 0, with one unpaired electron and 51% of the atoms' spin on one Si, its nearest Si (at first 1.69 Å away) moves about 0.05 Å inwards. At a charge of −1, its nearest Si (at first 1.69 Å away) moves about 0.3 Å inwards.", "HSE06 often makes so wide a gap too narrow, by a few tenths of an eV or, in the widest, by over 2 eV, so levels may lie further from one edge or both than is given, and one just inside the true gap may be missed."]}, "run_times": {"this_property": ["Our DFT code, r²SCAN single point (8 atoms, 100 k-points): 5 s on 4 vCPUs (AMD EPYC).", "Our DFT code, HSE06 single point (8 atoms, 54 k-points): 10 s on 16 vCPUs (AMD EPYC).", "Our DFT code, r²SCAN single point with band energies (8 atoms, 160 k-points, bands at 4 k-points): 6 s on 4 vCPUs (AMD EPYC).", "Our DFT code, r²SCAN DFPT Γ-point phonons, permittivity and Born charges with their ground state (8 atoms, 100 k-points, further k-points of its own for the field's response): 11 s on 16 vCPUs (AMD EPYC).", "pydefect, finite-size charge corrections, 6 runs: 2 to 3 s each on 4 vCPUs, summing to 14 s.", "Its runs, timed or not, include those on the perfect crystal, and the semilocal search for the defect's structures."]}}